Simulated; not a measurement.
{"formula": "BaSrPt2Ga4", "space_group": "Amm2", "property": "plasma frequency and Fermi velocity", "method": {"name": "r²SCAN", "program": "The DFT code and BoltzTraP2 26.3.1", "known_error": "In our tests on 28 metals, its plasma frequencies missed the measured ones by 13% in the median and were mostly too high, most of all in the magnets Fe and FeSn, at 1.7 and 2.6 times the measured."}, "notes": ["BoltzTraP2 interpolated the bands from 509 irreducible k-points. The sums over the Fermi surface are at 300 K, without spin–orbit coupling. The plasma frequency is Drude's, unscreened. All electrons are taken to have one mean free path λ, which isn't calculated. Correlations that make electrons heavier are left out."], "structure": {"cell": {"a": 7.432, "b": 4.206, "c": 11.682}, "sites": [["Ba", "2a", 0, 0, 0], ["Sr", "2b", 0.5, 0, 0.0998], ["Pt", "2a", 0, 0, 0.2715], ["Pt", "2b", 0.5, 0, 0.8287], ["Ga", "4c", 0.1958, 0, 0.7239], ["Ga", "4c", 0.3119, 0, 0.3727]], "relaxed_in": "r²SCAN", "starting_structure": "a calculated one from the Open Quantum Materials Database"}, "values": {"plasma_frequency_eV": 3.84, "rms_fermi_velocity_1e5_m_per_s": 5.25, "resistivity_times_mean_free_path_1e-16_ohm_m2": 18.7, "lowest_plasma_frequency_eV": 3.36, "highest_plasma_frequency_eV": 4.33, "resistivity_times_mean_free_path_along_best_axis_1e-16_ohm_m2": 14.7, "resistivity_times_mean_free_path_along_worst_axis_1e-16_ohm_m2": 23.2}, "ground_state": {"method": "r²SCAN", "program": "dft", "energy_above_hull_meV_per_atom": 32, "magnetic_order": "none"}, "notes_on_the_results": {"notes": ["The plasma frequency is 4.33 eV along b, 3.76 along a and 3.36 along c, with a root mean square of 3.84. On their own k-mesh, these sums have 0.47 states per eV and atom at the Fermi level.", "The resistivity times λ is 14.7 × 10⁻¹⁶ Ω m² along b, 20.2 along a and 23.2 along c, with a harmonic mean of 18.7."]}, "run_times": {"this_property": ["r²SCAN single point with band energies (8 atoms, 240 k-points, bands at 83 k-points): 33 s on 4 vCPUs (AMD EPYC).", "r²SCAN single point with band energies, 4 runs (8 atoms, 240 k-points): from 17 s (bands at 204 k-points) to 42 s (bands at 320 k-points) on 16 vCPUs (AMD EPYC), summing to 1.9 min.", "BoltzTraP2, band interpolation and Boltzmann transport, 3 runs (8 atoms, 6 bands): from 5 s (83 irreducible k-points) to 8 s (509 irreducible k-points) on 4 vCPUs (AMD EPYC), summing to 18 s.", "Together these used 33 vCPU-minutes."]}}